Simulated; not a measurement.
{"formula": "Ba3NiSn4", "space_group": "Pmmn", "property": "plasma frequency and Fermi velocity", "method": {"name": "r²SCAN", "program": "The DFT code and BoltzTraP2 26.3.1", "known_error": "In our tests on 28 metals, its plasma frequencies missed the measured ones by 13% in the median and were mostly too high, most of all in the magnets Fe and FeSn, at 1.7 and 2.6 times the measured."}, "notes": ["BoltzTraP2 interpolated the bands from 480 irreducible k-points. The sums over the Fermi surface are at 300 K, without spin–orbit coupling. The plasma frequency is Drude's, unscreened. All electrons are taken to have one mean free path λ, which isn't calculated. Correlations that make electrons heavier are left out."], "values": {"plasma_frequency_eV": 2.18, "rms_fermi_velocity_1e5_m_per_s": 3.09, "resistivity_times_mean_free_path_1e-16_ohm_m2": 35.3, "lowest_plasma_frequency_eV": 1.75, "highest_plasma_frequency_eV": 2.56, "resistivity_times_mean_free_path_along_best_axis_1e-16_ohm_m2": 25.4, "resistivity_times_mean_free_path_along_worst_axis_1e-16_ohm_m2": 45.3}, "structure": {"origin_choice": 2, "cell": {"a": 6.631, "b": 12.597, "c": 6.318}, "sites": [["Ba", "2a", 0.25, 0.25, 0.037], ["Ba", "4e", 0.25, 0.5017, 0.6663], ["Ni", "2b", 0.25, 0.75, 0.8284], ["Sn", "4e", 0.25, 0.6226, 0.1503], ["Sn", "4f", 0.5217, 0.25, 0.5097]], "relaxed_in": "r²SCAN", "starting_structure": "a calculated one from the Alexandria database"}, "ground_state": {"method": "r²SCAN", "program": "dft", "energy_above_hull_meV_per_atom": 122, "magnetic_order": "none"}, "notes_on_the_results": {"notes": ["The plasma frequency is 2.56 eV along c, 2.16 along a and 1.75 along b, with a root mean square of 2.18. On their own k-mesh, these sums have 0.63 states per eV and atom at the Fermi level.", "The resistivity times λ is 25.4 × 10⁻¹⁶ Ω m² along c, 42.5 along b and 45.3 along a, with a harmonic mean of 35.3."]}, "run_times": {"this_property": ["r²SCAN single point with band energies, 7 runs (16 atoms, 100 k-points): from 11 s (bands at 36 k-points) to 40 s (bands at 198 k-points) on 16 vCPUs, summing to 3.2 min.", "BoltzTraP2, band interpolation and Boltzmann transport, 4 runs (16 atoms, 8 bands): from 2 s (36 irreducible k-points) to 5 s (480 irreducible k-points) on 4 vCPUs (AMD EPYC), summing to 11 s.", "Together these used 53 vCPU-minutes."]}}